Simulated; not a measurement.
{"formula": "Ag2CuNpO6", "space_group": "C2/m", "property": "band gap", "method": {"name": "HSE06, without phonons or spin–orbit coupling, but for the values that name the coupling", "program": "dft", "known_error": "In our three tests on gaps that end in an empty f level, HSE06 without spin–orbit coupling lay 0 to 1.1 eV above the measured optical gap."}, "notes": ["If this gap lies between the filled and the empty d levels of Ag and Cu, HSE06 may overstate it, since in pyrite it sets such levels over 1 eV farther apart than GW does (Zhang and Jiang, 2021, Front. Chem. 9, 747972).", "HSE06's band edges were sought on its k-mesh, at points where the ground state's bands lie at or near their edges, and where its own levels pointed to a narrower gap. So a place that symmetry doesn't fix is usually taken from those bands, and is only rough.", "The change that spin–orbit coupling makes to the gap is from HSE06 made self-consistent with it.", "Coordinates of k are in the reciprocal axes of the conventional cell.", "The remaining notes are on the crystal's structure and ground state.", "r²SCAN binds monovalent Cu in oxides too weakly against divalent Cu and the metal, by about 0.1 eV for each Cu atom in our test against measurement. So it makes Cu₂O unstable against CuO and Cu, though the real one is stable."], "caution": "The crystal's structure or ground state is in some doubt; see the notes after the results.", "values": {"band_gap_eV": 0.65, "gap_type": "indirect", "valence_top_at": "Γ", "conduction_bottom_at": "zone-boundary point k = (0, 0, 0.5)", "least_direct_gap_eV": 1.06, "least_direct_gap_at": "near k = (0.4, 0, −0.4)", "band_gap_with_spin_orbit_eV": 0.67, "least_direct_gap_with_spin_orbit_eV": 1.05}, "structure": {"cell": {"a": 10.684, "b": 5.508, "c": 4.908, "beta": 114.33}, "sites": [["Ag", "4i", 0.2313, 0, 0.689], ["Cu", "2a", 0, 0, 0], ["Np", "2d", 0, 0.5, 0.5], ["O", "4i", 0.327, 0, 0.1866], ["O", "8j", 0.0736, 0.2302, 0.2933]], "relaxed_in": "r²SCAN", "starting_structure": "a calculated one from the Alexandria database"}, "ground_state": {"method": "r²SCAN", "program": "dft", "energy_above_hull_meV_per_atom": 66, "band_gap_eV": 0.0, "band_gap_with_spin_orbit_eV": 0.0, "magnetic_order": "none"}, "notes_on_the_results": {"notes": ["The structure was relaxed as a metal's, since r²SCAN leaves it no gap.", "The remaining notes are on the crystal's structure and ground state.", "By the formula's charges, there are holes on its Cu, its Ag or its anions, which r²SCAN may spread too far. So the real crystal may have moments or a gap, as most other salts with such holes do in our calculations.", "Spin–orbit coupling takes the ground state's density of states at the Fermi level from 0.21 to 0.27 per eV per atom."]}, "run_times": {"this_property": ["HSE06 single point with band energies (10 atoms, 135 k-points, bands at 4 k-points): 3.2 min on 16 vCPUs (Intel Xeon).", "HSE06 single point (10 atoms, 135 k-points): 1.9 min on 16 vCPUs (Intel Xeon).", "HSE06+SOC single point with band energies (10 atoms, 135 k-points, bands at 1 k-point): 19 min on 16 vCPUs (Intel Xeon).", "Together these used 6.5 vCPU-hours."]}}